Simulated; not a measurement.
{"formula": "BaSr2VF8", "space_group": "P2/m", "property": "effective masses", "method": {"name": "r²SCAN+U without spin–orbit coupling or phonons, as the bare bands' conductivity masses, averaged over each edge's carriers at 300 K", "program": "The DFT code and BoltzTraP2 26.3.1"}, "notes": ["A carrier's mass is the harmonic mean over directions.", "The distance to the next band is the least at one k-point, among the states within 0.1 eV of the edge.", "The moments are held in their order, which a real crystal may have lost at 300 K. Another order, even of nearly the same energy, can halve or double a heavy mass.", "Values are capped at 50 mₑ. A heavier mass is only rough, and the interpolation's noise can make it far too light.", "These masses can depend strongly on the U, and with the same U two codes differed by a quarter in one of our tests. Real carriers in such a crystal may hop as small polarons, which are left out.", "The remaining notes are on the crystal's structure and ground state.", "In our tests on five chlorides and bromides, the gap in r²SCAN with a U was up to 1.5 eV too narrow. We have tested no fluoride, whose gap may be several eV too narrow.", "r²SCAN+U can choose the wrong magnetic order, or give one to a crystal that really has none."], "caution": "Some of these results are doubtful; see the notes after them.", "structure": {"cell": {"a": 4.273, "b": 7.928, "c": 5.658, "beta": 95.15}, "sites": [["Ba", "1a", 0, 0, 0], ["Sr", "2l", 0.5, 0.2683, 0.5], ["V", "1b", 0, 0.5, 0], ["F", "2m", 0.4807, 0, 0.7329], ["F", "2n", 0.4207, 0.5, 0.2256], ["F", "4o", 0.0424, 0.286, 0.7572]], "relaxed_in": "r²SCAN+U (U = 1 eV on V)", "starting_structure": "a calculated one from the Alexandria database"}, "values": {"electron_mass_mₑ": 0.63, "electron_masses_by_direction_mₑ": {"at 2° from the normal to the ab plane": 0.52, "along b": 0.69, "at 2° from a": 0.7}, "electron_density_of_states_mass_mₑ": 0.62, "effective_density_of_conduction_states_at_300_K_per_cm3": 1.2e+19, "distance_to_the_next_conduction_band_of_its_spin_eV": 0.82, "hole_mass_mₑ": "over 50", "hole_masses_by_direction_mₑ": {"at 4° from [10−1]": "over 50", "at 11° from [101]": "over 50", "along b": "over 50"}, "hole_density_of_states_mass_mₑ": 30, "effective_density_of_valence_states_at_300_K_per_cm3": 4.1e+21, "distance_to_the_next_valence_band_of_its_spin_eV": 0.19}, "ground_state": {"method": "r²SCAN+U", "program": "dft", "energy_above_hull_meV_per_atom": 83, "magnetic_order": "antiferromagnetic"}, "notes_on_the_results": {"notes": ["Holes: 300 mₑ at 4° from [10−1], 420 at 11° from [101] and 16000 along b, with a harmonic mean of 520. Their density-of-states mass, with all bands and valleys, is 29.7 mₑ. At the edge's own wavevector, the next band of its spin lies 0.22 eV lower. Among the states within 0.1 eV of the edge, that vertical distance falls to about 0.19 eV.", "The magnetic cell is twice as large as the crystal's primitive cell. That folds the bands, so the next band can be the same one, brought from another wavevector."], "on_the_method": {"known_error": "We have no test on magnets or on bands as narrow as its holes', whose masses depend strongly on the functional and the U, and whose real carriers often hop as small polarons."}}, "run_times": {"this_property": ["r²SCAN+U single point with band energies, 5 runs (24 atoms, 120 k-points, spin-polarised): from 26 s (bands at 50 k-points) to 84 s (bands at 320 k-points) on 16 vCPUs (AMD EPYC), summing to 4.6 min.", "BoltzTraP2, band interpolation and Boltzmann transport (24 atoms, 8 bands, 282 irreducible k-points): 5 s on 4 vCPUs (Intel Xeon).", "Together these used 74 vCPU-minutes."]}}